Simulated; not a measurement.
{"formula": "NaLi2VS4", "space_group": "I-42m", "property": "refractive index and optical absorption", "method": {"name": "r²SCAN by independent particles, moved to HSE06's gap, without excitons, local fields, phonons or spin–orbit coupling", "program": "dft", "known_error": "In our tests on 54 crystals with direct gaps over 1.2 eV, it missed the refractive index measured below the gap by 3% on average, while Abbe numbers were about a quarter too high, and absorption near the edge was often only half the measured."}, "notes": ["The onsets share the error of HSE06's gap. We have no test on such crystals, and in our tests on other compounds of early transition metals HSE06 was usually wider than the measured gap, mostly an edge of absorption, by 0.4 to 1.0 eV.", "Coordinates of k are in the reciprocal axes of the conventional cell.", "The remaining notes are on the crystal's structure and ground state.", "The gap in r²SCAN is typically 20 to 30% too narrow, by our tests."], "structure": {"cell": {"a": 6.065, "c": 9.504}, "sites": [["Na", "2a", 0, 0, 0], ["Li", "4d", 0, 0.5, 0.25], ["V", "2b", 0, 0, 0.5], ["S", "8i", 0.2055, 0.2055, 0.3703]], "relaxed_in": "r²SCAN", "starting_structure": "a calculated one from the Alexandria database"}, "values": {"refractive_index_at_long_wavelengths": 2.3, "electronic_permittivity": 5.27, "refractive_index_at_589_nm": 2.57, "refractive_index_at_589_nm_by_polarisation": {"across c": 2.56, "along c": 2.6}, "birefringence_at_long_wavelengths": 0.016, "birefringence_at_589_nm": 0.036, "abbe_number": null, "onset_of_direct_absorption_at_1_per_μm_eV": 2.7, "onset_above_band_gap_eV": 0.29, "onset_of_direct_absorption_at_10_per_μm_eV": 2.79, "direct_absorption_at_589_nm_per_μm": 0, "efficiency_of_an_ideal_solar_cell_0.5_μm_thick_by_direct_absorption_percent": 7.7}, "ground_state": {"method": "r²SCAN", "program": "dft", "energy_above_hull_meV_per_atom": 21, "magnetic_order": "none"}, "notes_on_the_results": {"notes": ["Every transition is moved up by 0.77 eV, which makes the least direct gap 2.70 eV, as in HSE06. The band gap in HSE06 is 2.41 eV, and without phonons nothing is absorbed between the two.", "The transition across r²SCAN's least direct gap, at a point near k = (0.14, 0, 1), is weak: its Kane energy 2|p|²/m is 0.16 eV, as a mean over polarisations (0.02 across c and 0.42 along c). The first transition at that point whose mean Kane energy is 1 eV or more lies 1.10 eV higher. But absorption is strong just above that gap, so the transition across the least direct gap doesn't describe the edge.", "The polarisations' onsets lie close together: their spread, from where one reaches 1 per μm to where all do, is 0.01 eV.", "Up to 10 eV, the mean ε₂, smoothed by 0.1 eV, has 6 peaks, of which the lowest in energy and the most prominent are 7.6 at 3.0 eV, 7.0 at 4.0 eV, 7.1 at 5.1 eV and 3.9 at 6.6 eV.", "The mean index rises by 0.4001 from 656 to 486 nm, for an Abbe number of 3.9, which doesn't count, since the crystal absorbs at or near those wavelengths.", "Sunlight (AM1.5G) offers 7.4 mA/cm² above the band gap of 2.41 eV, of which a film 500 nm thick on a mirror, with no reflection at its front, absorbs 4.0 by direct transitions. With only the radiative loss of a perfect absorber with that gap, a film's efficiency would be 7.7%."]}, "run_times": {"this_property": ["HSE06 single point with band energies (8 atoms, 75 k-points, bands at 6 k-points): 17 s on 16 vCPUs (Intel Xeon).", "r²SCAN single point with independent-particle optics (8 atoms, 5×5×5 k-mesh, 65 bands, k·p interpolation between the k-points): 41 s on 4 vCPUs (Intel Xeon).", "r²SCAN single point with independent-particle optics (8 atoms, 5×5×5 k-mesh, 1 k-point for the optics, 19 empty bands): 19 s on 4 vCPUs (Intel Xeon).", "Together these used 8.5 vCPU-minutes."]}}